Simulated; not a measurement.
{"formula": "V2NiPt6", "space_group": "Fmmm", "property": "plasma frequency and Fermi velocity", "method": {"name": "r²SCAN", "program": "The DFT code and BoltzTraP2 26.3.1", "known_error": "In our tests on 28 metals, its plasma frequencies missed the measured ones by 13% in the median and were mostly too high, most of all in the magnets Fe and FeSn, at 1.7 and 2.6 times the measured."}, "notes": ["BoltzTraP2 interpolated the bands from 662 irreducible k-points. The sums over the Fermi surface are at 300 K, without spin–orbit coupling. The plasma frequency is Drude's, unscreened. All electrons are taken to have one mean free path λ, which isn't calculated. Correlations that make electrons heavier are left out.", "These are the figures of the magnetic order that is given, and can change much with that order.", "The remaining notes are on the crystal's structure and ground state.", "r²SCAN can give a metal moments that are too large, or that the real one lacks, and can choose the wrong order."], "structure": {"cell": {"a": 3.861, "b": 11.489, "c": 11.605}, "sites": [["V", "8i", 0, 0, 0.3383], ["Ni", "4a", 0, 0, 0], ["Pt", "8h", 0, 0.3416, 0], ["Pt", "16m", 0, 0.1543, 0.1674]], "relaxed_in": "r²SCAN", "starting_structure": "a calculated one from the Alexandria database"}, "values": {"plasma_frequency_eV": 4.36, "rms_fermi_velocity_1e5_m_per_s": 3.98, "resistivity_times_mean_free_path_1e-16_ohm_m2": 11.8, "lowest_plasma_frequency_eV": 3.43, "highest_plasma_frequency_eV": 4.99, "resistivity_times_mean_free_path_along_best_axis_1e-16_ohm_m2": 9.45, "resistivity_times_mean_free_path_along_worst_axis_1e-16_ohm_m2": 15.6, "spin_polarisation_of_current_percent": -27}, "ground_state": {"method": "r²SCAN", "program": "dft", "energy_above_hull_meV_per_atom": 5, "magnetic_order": "ferromagnetic"}, "notes_on_the_results": {"notes": ["The plasma frequency is 4.99 eV along a, 4.51 along c and 3.43 along b, with a root mean square of 4.36.", "The resistivity times λ is 9.45 × 10⁻¹⁶ Ω m² along a, 11.7 along c and 15.6 along b, with a harmonic mean of 11.8.", "The mean plasma frequency is 2.64 eV for the majority spin and 3.46 eV for the minority spin, which add in squares. In these sums the two spins have 0.40 and 0.25 states per eV and atom, with root-mean-square velocities of 3.08 and 5.11 × 10⁵ m/s. With one relaxation time, the current's spin polarisation is 27%, in favour of the minority spin."]}, "run_times": {"this_property": ["r²SCAN single point with band energies, 6 runs (9 atoms, 648 k-points, spin-polarised): from 19 s (bands at 121 k-points) to 35 s (bands at 320 k-points) on 16 vCPUs (AMD EPYC), summing to 2.6 min.", "BoltzTraP2, band interpolation and Boltzmann transport, 3 runs (9 atoms): from 8 s (16 bands, 121 irreducible k-points) to 15 s (16 bands, 662 irreducible k-points) on 4 vCPUs (AMD EPYC), summing to 32 s.", "Together these used 44 vCPU-minutes."]}}